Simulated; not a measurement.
{"formula": "MnAlSi", "space_group": "I4mm", "property": "Pockels effect", "method": {"name": "r²SCAN perturbation theory for χ⁽²⁾, the Raman tensors, the Born charges and the vibrations at Γ, in a clamped cell at 0 K and at low optical frequency", "program": "The DFT code, with our own scripts for combining those by Veithen, Gonze and Ghosez's formula", "known_error": "In our tests on three crystals whose gaps in r²SCAN are under 1.5 eV, CdSe's r was 0.9 times the measured one, GaAs's 1.4 times, and CuCl's had the wrong sign."}, "notes": ["r is in Voigt's notation, with x, y and z along a, b and c. Symmetry gives the entries that aren't listed, and all change sign in the inverted crystal.", "Each largest value is over all polarisations of the light and directions of the field. The field's sense, which isn't given, is the one that makes r positive, and its parts' signs follow that.", "A field E changes the refractive index n by −n³rE/2.", "The remaining notes are on the crystal's structure and ground state.", "In an intermetallic compound, boride, carbide or silicide of a transition metal, the gap in r²SCAN can be too wide as well as too narrow."], "structure": {"cell": {"a": 2.998, "c": 7.924}, "sites": [["Mn", "2a", 0, 0, 0], ["Al", "2a", 0, 0, 0.3272], ["Si", "2a", 0, 0, 0.6419]], "relaxed_in": "r²SCAN", "starting_structure": "a calculated one from the Alexandria database"}, "values": {"largest_r_pm_per_V": 1.28, "largest_n3r_pm_per_V": 110, "largest_n3r_over_the_permittivity_along_the_field_pm_per_V": 2.98, "of_the_largest_r": {"light_polarised": "along c", "field": "along c", "electrons_part_pm_per_V": 0.81, "ions_part_pm_per_V": 0.47, "clamped_permittivity_along_the_field": 36.8, "vibrations_that_give_most": [{"frequency_cm-1": 319, "part_pm_per_V": 0.47, "kinetic_energy": "50% on Mn, 26% on Si and 24% on Al"}]}, "r_pm_per_V": {"r33": -1.28, "r51": 0.18, "r13": 0.04}, "electrons_parts_pm_per_V": {"r33": -0.81, "r51": 0.08, "r13": 0.08}, "ions_parts_pm_per_V": {"r33": -0.47, "r51": 0.1, "r13": -0.04}, "refractive_indices_for_light_polarised": {"across c": 4.341, "along c": 4.407}}, "ground_state": {"method": "r²SCAN", "program": "dft", "energy_above_hull_meV_per_atom": 29, "magnetic_order": "none"}, "notes_on_the_results": {"notes": ["The electrons' response keeps r²SCAN's own gap, which is about 0.9 eV on its k-mesh, though a mesh can miss the band edges. The cell is clamped, as above its acoustic resonances, so the part that a piezoelectric strain adds is left out.", "The product n³r is largest for about the same light and field as r.", "The ratio of n³r to the clamped permittivity along the field is largest for about the same light and field as r.", "The remaining notes are on the crystal's structure and ground state.", "The crystal lies 29 meV per atom above another structure of this formula, one from our own calculations in space group P4/nmm."]}, "run_times": {"this_property": ["r²SCAN DFPT Raman tensors and χ⁽²⁾ with their ground state (3 atoms, 8×8×8 k-mesh, 2,304-point k-mesh for the field's response in a reduced basis): 2.2 min on 16 vCPUs (AMD EPYC).", "r²SCAN DFPT Γ-point phonons, permittivity and Born charges with their ground state (3 atoms, 800 k-points, 1,600-point k-mesh for the field's response in a reduced basis): 3.0 min on 4 vCPUs (Intel Xeon).", "Together these used 48 vCPU-minutes."]}}